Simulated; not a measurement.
{"formula": "Zr3FePd12", "space_group": "P4/mmm", "property": "relaxed structure and formation energy", "method": {"name": "r²SCAN", "program": "dft", "known_error": "On magnetic metals in our tests, it missed measured formation enthalpies by 0.08 eV per atom and volumes by 2% on average. Its competing phases and elements may have used any of our builds. Put on one zero, their energies agreed within 0.13 meV per atom in nine of ten, but about one magnetic run in fifty ended in another state."}, "notes": ["A learned potential took the relaxation's first steps, and DFT finished it. No distortion of lower symmetry was looked for, except any that an order of spins or orbitals brings, so the crystal may be unstable against one.", "The hull is built from a list of measured and predicted phases of these elements, in the same method. Most of those were relaxed by a learned potential and then loosely by DFT, which in a few left the potential's cell as it was.", "In our tests the cohesive energies of 22 transition metals missed by 0.4 eV per atom on average, and a compound carries its elements' errors in proportion.", "The states at the Fermi level are averaged over about 0.1 eV.", "A label such as Zr1 counts that element's sites, in the structure's order.", "The formation energy is relative to ω-Zr (lower in r²SCAN than its usual form), ferromagnetic bcc Fe and fcc Pd (ferromagnetic in r²SCAN, unlike the real metal; the moments lower that metal by about 10 meV per Pd atom).", "Our list of phases has no other structure of this formula, so none was compared.", "r²SCAN puts the magnetic metals Cr, Fe and Co too low in energy beside many of their compounds, so one that has been made can seem unstable, most of all where that element is among its competing phases. In our tests, the formation energies of CoSb, Co₂P, Zr₂Co, HfCo₂, FeGe, FeSi and Cr₃Si lay about 0.1 to 0.2 eV per atom above measured ones, but those of Pt's alloys with Cr or Fe (CrPt₃, FePt, FePt₃ and Fe₃Pt) lay about as far below.", "r²SCAN can give a metal moments that are too large, or that the real one lacks, and can choose the wrong order."], "structure": {"cell": {"a": 3.974, "c": 15.814}, "sites": [["Zr", "1a", 0, 0, 0], ["Zr", "2g", 0, 0, 0.2575], ["Fe", "1b", 0, 0, 0.5], ["Pd", "1c", 0.5, 0.5, 0], ["Pd", "1d", 0.5, 0.5, 0.5], ["Pd", "2h", 0.5, 0.5, 0.2525], ["Pd", "4i", 0, 0.5, 0.1263], ["Pd", "4i", 0, 0.5, 0.38]], "relaxed_in": "r²SCAN", "before_relaxation": {"source": "a calculated one from the Alexandria database", "space_group": "P4/mmm", "cell": {"a": 4.01, "c": 15.946}, "sites": [["Zr", "1a", 0, 0, 0], ["Zr", "2g", 0, 0, 0.2574], ["Fe", "1b", 0, 0, 0.5], ["Pd", "1c", 0.5, 0.5, 0], ["Pd", "1d", 0.5, 0.5, 0.5], ["Pd", "2h", 0.5, 0.5, 0.2526], ["Pd", "4i", 0, 0.5, 0.1264], ["Pd", "4i", 0, 0.5, 0.3802]]}}, "values": {"formation_energy_eV_per_atom": -0.679, "energy_above_hull_meV_per_atom": 0, "cohesive_energy_eV_per_atom": 5.11, "band_gap_eV": 0.0, "states_at_fermi_level_per_eV_per_atom": 0.11, "unenhanced_sommerfeld_coefficient_mJ_per_K2_per_mol_of_atoms": 0.26, "density_g_per_cm3": 10.68, "volume_Å3_per_atom": 15.61, "magnetic_order": "antiferromagnetic", "kind_of_order_is_decided_in_this_method": true, "net_moment_μB_per_formula_unit": 0.0, "dimensions_of_bonding": 3, "is_polar": false, "nearest_neighbours_Å": {"Fe–Pd": 2.75, "Pd–Pd": 2.75, "Zr–Pd": 2.77}, "neighbours": {"Zr1 and Zr2": "12 Pd at 2.77 to 2.87 Å [cuboctahedron]", "Fe": "12 Pd (8 at 2.75 and 4 at 2.81 Å) [cuboctahedron]", "Pd1 and Pd3": "4 Zr at 2.81 Å and 8 Pd at 2.82 to 2.83 Å [cuboctahedron]", "Pd2": "8 Pd at 2.75 Å and 4 Fe at 2.81 Å [cuboctahedron]", "Pd4": "8 Pd (4 at 2.81 and 4 at 2.82 Å) and 4 Zr (2 at 2.82 and 2 at 2.87 Å) [cuboctahedron]", "Pd5": "2 Fe at 2.75 Å, 8 Pd (2 at 2.75, 4 at 2.81 and 2 at 2.83 Å) and 2 Zr at 2.77 Å [cuboctahedron]"}, "shortest_distances_of_other_pairs_Å": {"Zr–Fe": 3.83, "Zr–Zr": 3.97, "Fe–Fe": 3.97}, "lowest_mixture_of_other_formulas": [{"formula": "ZrPd3", "space_group": "P6_3/mmc", "share_of_atoms": 0.625, "formation_energy_eV_per_atom": -0.847, "structure_is_from": "the Materials Project"}, {"formula": "FePd2", "space_group": "I4/mmm", "share_of_atoms": 0.188, "formation_energy_eV_per_atom": -0.161, "structure_is_from": "Alexandria"}, {"formula": "ZrPd5", "space_group": "Cmmm", "share_of_atoms": 0.188, "formation_energy_eV_per_atom": -0.617, "structure_is_by_analogy": true}], "energy_above_that_mixture_meV_per_atom": -4}, "run_times": {"relaxation_and_ground_state": ["The learned potential PET-OMat, first guess at the structure, which DFT may not use (16 atoms): 9 s on 4 vCPUs (AMD EPYC).", "r²SCAN single point, 2 runs (16 atoms): 17 s (32 k-points, spin-polarised) and 18 s (196 k-points, light settings) on 4 vCPUs.", "r²SCAN single point, 10 runs (spin-polarised): from 12 s (16 atoms, 196 k-points, light settings) to 98 s (32 atoms, 320 k-points) on 16 vCPUs, summing to 5.4 min.", "r²SCAN relaxation (16 atoms, 196 k-points, spin-polarised, 5 steps): 24 s on 16 vCPUs (AMD EPYC).", "r²SCAN single point with band energies (32 atoms, 320 k-points, bands at 118 k-points, spin-polarised): 3.6 min on 16 vCPUs (AMD EPYC).", "Together these used 2.5 vCPU-hours."]}}